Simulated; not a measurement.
{"formula": "Fe6CoPt12", "space_group": "R-3", "property": "magnetic ground state among collinear orders", "method": {"name": "r²SCAN", "program": "dft", "known_error": "On metals of V to Ni other than oxides and halides in our tests, it told rightly whether a magnet has a net moment or is an antiferromagnet in 82 of 96, made strong magnets' net moments 14% too large on average, and gave moments to 13 of 22 that have no magnetic order. Its competing phases and elements may have used any of our builds. Put on one zero, their energies agreed within 0.13 meV per atom in nine of ten, but about one magnetic run in fifty ended in another state."}, "notes": ["The moments are spins alone, and a site's is that within a sphere whose radius is about 0.4 of its atom's shortest bond.", "A label such as Pt1 counts that element's sites, in the structure's order.", "The values with spin–orbit coupling rest on a further run, with no atom moved and the spins started along c. All the others leave it out.", "Moments that are too large can reverse the polarisation's sign, as they do in iron.", "r²SCAN puts the magnetic metals Cr, Fe and Co too low in energy beside many of their compounds, so one that has been made can seem unstable, most of all where that element is among its competing phases.", "In our tests r²SCAN made most magnetic metals' net moments too large, a few by over half. A weak moment can be several times too large, and even a large one may not be real."], "caution": "Some of these results are doubtful; see the notes after them.", "values": {"magnetic_order": "ferromagnetic", "kind_of_order_is_decided_in_this_method": true, "net_moment_μB_per_formula_unit": 26.44, "magnetisation_T": 1.13, "site_moments_μB": {"Fe": 3.38, "Co": 2.27, "Pt1": 0.39, "Pt2": 0.4}, "spin_polarisation_at_fermi_level_percent": -51, "with_spin_orbit": {"sizes_of_spin_moments_μB": {"Fe": 3.36, "Co": 2.25, "Pt": 0.38}, "net_spin_moment_μB_per_formula_unit": 26.13}, "without_it_on_the_same_k_points": {"sizes_of_spin_moments_μB": {"Fe": 3.38, "Co": 2.26, "Pt": 0.4}, "net_spin_moment_μB_per_formula_unit": 26.51}, "list_of_orders": [{"order": "parallel spins", "energy_meV_per_magnetic_atom": 0}, {"order": "Co opposed to Fe (spins opposed in none of the Fe–Fe pairs at 2.72 Å and all of the Co–Fe pairs at 3.86 Å)", "energy_meV_per_magnetic_atom": 29}, {"order": "spins opposed in 2/3 of the Fe–Fe pairs at 2.72 Å and 2/3 of the Co–Fe pairs at 3.86 Å", "energy_meV_per_magnetic_atom": 84}, {"order": "spins opposed in all of the Fe–Fe pairs at 2.72 Å and half of the Co–Fe pairs at 3.86 Å", "energy_meV_per_magnetic_atom": 109}]}, "structure": {"cell": {"a": 11.873, "c": 6.708}, "sites": [["Fe", "18f", 0.03, 0.2772, 0.3368], ["Co", "3a", 0, 0, 0], ["Pt", "18f", 0.0085, 0.1396, 0.6645], ["Pt", "18f", 0.0663, 0.5603, 0.6708]], "relaxed_in": "r²SCAN", "starting_structure": "a calculated one from the Alexandria database"}, "ground_state": {"method": "r²SCAN", "program": "dft", "energy_above_hull_meV_per_atom": 51}, "notes_on_the_results": {"notes": ["By their coarse meshes of k-points, the list's energies can be several meV off.", "The polarisation is averaged over about 0.1 eV, and is negative since it favours the minority spin.", "This is the lowest state found from 12 collinear starts. The list's distances and energies, per Fe or Co atom, are from rougher runs with fewer k-points, on the structure relaxed from parallel spins. With the two compared states relaxed and with the full k-points, the best other state lies 29 meV per Fe or Co atom higher. The list leaves out further states, from +90 up."]}}